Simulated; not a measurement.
{"formula": "Ca2PtO4", "space_group": "Pbca", "property": "band gap", "method": {"name": "HSE06, without phonons or spin–orbit coupling, but for the values that name the coupling", "program": "dft", "known_error": "We have no test on such crystals, and in our tests on nine compounds of Pd, Pt or Ir without moments, none an oxide, fluoride or chloride, HSE06 missed the measured gap by 0.3 eV on average, either way."}, "notes": ["The change that spin–orbit coupling makes to the gap is from HSE06 made self-consistent with it."], "caution": "The crystal's structure or ground state is in some doubt; see the notes after the results.", "structure": {"cell": {"a": 5.168, "b": 5.68, "c": 12.088}, "sites": [["Ca", "8c", -0.0039, 0.0764, 0.3471], ["Pt", "4a", 0, 0, 0], ["O", "8c", 0.0659, 0.0164, 0.8339], ["O", "8c", 0.181, 0.1937, 0.5357]], "relaxed_in": "r²SCAN", "starting_structure": "a calculated one from the Alexandria database"}, "values": {"band_gap_eV": 2.41, "gap_type": "direct", "valence_top_at": "Γ", "conduction_bottom_at": "Γ", "least_direct_gap_eV": 2.41, "band_gap_with_spin_orbit_eV": 2.31, "least_direct_gap_with_spin_orbit_eV": 2.31}, "ground_state": {"method": "r²SCAN", "program": "dft", "energy_above_hull_meV_per_atom": 36, "band_gap_eV": 1.26, "band_gap_with_spin_orbit_eV": 1.18, "magnetic_order": "none"}, "notes_on_the_results": {"notes": ["The remaining notes are on the crystal's structure and ground state.", "The crystal lies 36 meV per atom above another structure of this formula, one from OQMD in space group Pbam."]}, "run_times": {"this_property": ["HSE06 single point with band energies (28 atoms, 64 k-points, bands at 1 k-point): 42 s on 32 vCPUs (Intel Xeon).", "HSE06 single point (28 atoms, 18 k-points): 13 s on 16 vCPUs (AMD EPYC).", "HSE06+SOC single point (28 atoms, 18 k-points): 4.1 min on 32 vCPUs (Intel Xeon).", "Together these used 2.6 vCPU-hours."]}}